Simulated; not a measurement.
{"material": "amorphous Sc₃₇Al₃₆Hf₂₇ oxide", "family": "amorphous high-κ oxides", "design": {"base": "Hf", "second": "Sc", "second_percent": 37, "third": "Al", "third_percent": 36, "fourth": null, "fourth_percent": 0, "nitrogen": 0}, "nominal_atomic_percent": {"Al": 13.66, "Hf": 10.25, "O": 62.05, "Sc": 14.04}, "method": "One cell of this glass, which learned potentials quenched from the melt and DFT then relaxed. One cell's values scatter about the glass's. Springs kept the hot anions from pairing. So fast a quench leaves more disorder than a real glass has, and the composition may really crystallise or unmix. VASP then calculated the cells in r²SCAN+rVV10 at one k-point, without spin. A cell counts as relaxed if no force is over 0.15 eV/Å. A learned potential proposes how the ions follow a strain or a field, and directions in which it slides are pinned. That can leave one cell's modulus a fifth too high. The moduli are Voigt's averages, an upper bound. Neighbours are counted within 1.32 times the cation's usual distance to its three nearest anions, and their means are over the cations. The mean bond length averages each kind of bond's median. The formation energy is from the elements' crystals and molecules, whose runs had their own cutoff and k-meshes, with no correction. The electrons' responses are plain r²SCAN's. The spectrum is of independent electrons on a finer mesh, with the empty bands raised by HSE06's shift. Tauc's line is fitted where α is 30,000 to 200,000 per cm, and no gap is given where it ends well below the cells' lowest transitions. The index is at 633 nm, from ε∞ in a finite field, with that spectrum's dispersion.", "check_against_measurements": {"summary": "Against measurements on dense films and bulk glasses of oxides and oxynitrides, this method's mean error, and its root-mean-square error in a change, were: density 1% low and 5% (45 cases); Young's modulus 18% low and 21% (29 cases); index 1% high and 3% (34 cases); dielectric constant κ 3% low and 37% (76 cases); Tauc gap 13% low and 23% (31 cases, and 1 with no value). Over amorphous materials of all sorts, they were 1% high and 2% for 50 bond lengths, and 1% high and 13% for 53 coordination numbers. No formation energy or thermal conductivity was compared.", "properties": {"density": {"bar": "met", "least_change_taken_as_resolved": "12%"}, "Young's modulus": {"bar": "missed, with an error in a change of 21% (23% among films), against a bar of 11% and 64% for predicting no change", "least_change_taken_as_resolved": "26%"}, "refractive index": {"bar": "missed, with an error in a change of 4.1% among films, against a bar of 3.5% and 19% for predicting no change", "least_change_taken_as_resolved": "7%"}, "dielectric constant κ": {"bar": "missed, with an error in a change of 37% (45% among films), against a bar of 15% and 90% for predicting no change", "least_change_taken_as_resolved": "57%"}, "Tauc gap": {"bar": "missed, with an error in a change of 23%, against a bar of 9% and 39% for predicting no change", "least_change_taken_as_resolved": "26%"}, "mean bond length": {"bar": "missed, with an error in a change of 2.7% among films, against a bar of 2% and 22% for predicting no change", "least_change_taken_as_resolved": "4%"}, "mean coordination number": {"bar": "missed, with an error in a change of 13% (15% among films), against a bar of 10% and 69% for predicting no change", "least_change_taken_as_resolved": "17%"}}}, "atoms_in_the_cell": {"Al": 14, "Hf": 10, "O": 62, "Sc": 14}, "density_g_per_cm3": 5.351, "youngs_modulus_gpa": 124.094, "mean_coordination": 5.632, "mean_bond_length_angstrom": 2.022, "formation_energy_ev_per_atom": -3.566, "bulk_modulus_gpa": 112.176, "shear_modulus_gpa": 47.161, "failures": [], "structure_from_the_learned_potential": {"cubic_cell_side_angstrom": 10.551, "positions_angstrom": {"Al": [[6.796, 2.502, 7.125], [5.779, 3.914, 1.33], [1.329, 5.803, 5.559], [7.395, 9.019, 1.386], [3.402, 5.315, 2.423], [10.419, 4.593, 3.53], [2.887, 10.351, 2.724], [1.981, 9.156, 0.532], [4.422, 1.708, 4.276], [8.431, 4.198, 1.76], [1.633, 4.364, 8.02], [9.812, 5.931, 8.626], [3.68, 4.574, 5.046], [4.685, 7.978, 1.688]], "Hf": [[0.654, 3.511, 0.866], [9.246, 10.463, 6.36], [4.62, 2.723, 9.272], [10.485, 0.161, 3.056], [9.996, 7.247, 0.922], [9.17, 7.89, 4.105], [8.935, 5.062, 6.005], [6.675, 6.274, 10.158], [6.172, 1.104, 1.943], [1.684, 7.851, 7.852]], "O": [[5.063, 7.338, 3.301], [2.565, 5.524, 3.98], [8.642, 4.235, 3.623], [6.37, 9.735, 2.755], [7.163, 2.894, 1.946], [1.404, 10.417, 1.641], [3.155, 6.777, 8.694], [0.716, 5.891, 7.35], [6.125, 7.946, 0.61], [9.176, 4.402, 7.91], [8.612, 0.788, 2.902], [0.388, 3.015, 2.795], [3.19, 4.202, 8.983], [0.19, 9.193, 7.161], [6.973, 0.045, 0.414], [10.097, 5.373, 1.884], [1.983, 7.439, 5.797], [10.38, 9.539, 4.74], [6.19, 1.704, 3.994], [1.704, 0.699, 4.01], [7.599, 2.386, 8.721], [5.55, 4.595, 10.18], [5.603, 1.043, 8.244], [6.107, 6.602, 8.262], [7.981, 7.556, 2.513], [1.463, 9.567, 9.446], [0.68, 1.995, 10.224], [7.963, 9.316, 8.017], [3.13, 9.058, 7.094], [0.847, 2.839, 7.627], [5.578, 8.607, 5.907], [5.342, 3.519, 7.49], [8.056, 9.1, 5.35], [7.026, 5.313, 1.56], [3.319, 2.911, 4.781], [3.913, 6.474, 1.175], [4.166, 0.995, 2.702], [7.597, 3.573, 5.914], [1.451, 7.468, 0.799], [3.078, 9.094, 3.977], [2.422, 4.417, 1.289], [3.586, 9.279, 1.295], [9.903, 1.485, 5.217], [1.989, 0.774, 6.625], [8.88, 8.869, 0.3], [0.061, 7.419, 9.293], [4.875, 5.753, 5.584], [2.672, 4.775, 6.507], [5.085, 2.345, 0.652], [8.64, 6.17, 10.09], [7.692, 6.486, 5.029], [4.908, 4.474, 2.857], [0.731, 4.853, 9.658], [0.329, 4.184, 5.258], [3.22, 1.373, 8.947], [9.619, 0.699, 8.39], [10.341, 6.291, 4.526], [7.443, 0.992, 6.193], [8.836, 6.713, 7.243], [9.208, 3.467, 0.369], [4.578, 0.516, 5.517], [10.237, 8.625, 2.507]], "Sc": [[7.165, 7.747, 6.85], [1.79, 9.65, 5.458], [3.943, 0.253, 7.34], [4.032, 7.705, 5.073], [2.525, 5.87, 10.364], [8.123, 2.296, 4.284], [9.532, 2.801, 9.005], [1.311, 1.022, 8.603], [6.318, 10.167, 4.856], [9.776, 9.226, 9.049], [7.301, 0.431, 9.044], [6.491, 6.026, 3.487], [4.52, 5.412, 7.677], [1.277, 2.283, 5.453]]}}, "structure_relaxed_by_dft": {"cubic_cell_side_angstrom": 10.55, "positions_angstrom": {"Al": [[6.788, 2.497, 7.117], [5.783, 3.914, 1.314], [1.332, 5.796, 5.55], [7.391, 9.015, 1.383], [3.414, 5.323, 2.437], [10.406, 4.582, 3.53], [2.883, 10.361, 2.727], [1.975, 9.172, 0.535], [4.424, 1.706, 4.273], [8.432, 4.193, 1.755], [1.631, 4.368, 8.026], [9.811, 5.934, 8.632], [3.687, 4.574, 5.08], [4.693, 7.997, 1.712]], "Hf": [[0.65, 3.502, 0.867], [9.253, 10.462, 6.353], [4.613, 2.718, 9.263], [10.477, 0.201, 3.071], [9.992, 7.25, 0.934], [9.179, 7.902, 4.109], [8.934, 5.072, 6.007], [6.679, 6.274, 10.163], [6.176, 1.103, 1.938], [1.673, 7.842, 7.843]], "O": [[5.068, 7.319, 3.314], [2.583, 5.519, 4.001], [8.627, 4.252, 3.625], [6.34, 9.713, 2.744], [7.169, 2.896, 1.947], [1.393, 10.427, 1.65], [3.143, 6.766, 8.702], [0.713, 5.893, 7.346], [6.124, 7.939, 0.616], [9.177, 4.411, 7.908], [8.569, 0.759, 2.921], [0.326, 2.978, 2.791], [3.183, 4.192, 8.992], [0.185, 9.178, 7.158], [6.97, 0.039, 0.41], [10.097, 5.36, 1.882], [1.982, 7.433, 5.789], [10.389, 9.542, 4.735], [6.191, 1.698, 3.994], [1.724, 0.704, 4.014], [7.606, 2.388, 8.705], [5.537, 4.603, 10.168], [5.614, 1.055, 8.214], [6.111, 6.61, 8.267], [7.979, 7.548, 2.519], [1.46, 9.563, 9.442], [0.678, 1.995, 10.211], [7.961, 9.323, 7.999], [3.134, 9.039, 7.08], [0.85, 2.835, 7.621], [5.584, 8.614, 5.904], [5.339, 3.521, 7.486], [8.061, 9.106, 5.345], [7.034, 5.313, 1.537], [3.33, 2.911, 4.804], [3.9, 6.494, 1.191], [4.165, 1.005, 2.695], [7.607, 3.566, 5.919], [1.44, 7.488, 0.812], [3.084, 9.088, 3.967], [2.401, 4.435, 1.317], [3.582, 9.288, 1.296], [9.921, 1.477, 5.183], [1.987, 0.76, 6.625], [8.866, 8.854, 0.29], [0.071, 7.417, 9.296], [4.872, 5.76, 5.622], [2.662, 4.774, 6.519], [5.102, 2.342, 0.638], [8.645, 6.179, 10.087], [7.698, 6.497, 5.034], [4.924, 4.481, 2.84], [0.723, 4.855, 9.656], [0.329, 4.178, 5.251], [3.225, 1.355, 8.94], [9.623, 0.689, 8.373], [10.346, 6.29, 4.517], [7.455, 0.997, 6.185], [8.843, 6.723, 7.246], [9.207, 3.469, 0.36], [4.573, 0.505, 5.505], [10.211, 8.651, 2.504]], "Sc": [[7.161, 7.745, 6.85], [1.794, 9.636, 5.449], [3.948, 0.239, 7.332], [4.032, 7.7, 5.084], [2.519, 5.883, 10.379], [8.124, 2.297, 4.287], [9.538, 2.805, 8.992], [1.313, 1.008, 8.604], [6.324, 10.161, 4.845], [9.758, 9.207, 9.039], [7.298, 0.431, 9.033], [6.525, 6.03, 3.468], [4.526, 5.418, 7.701], [1.293, 2.283, 5.475]]}}, "run_times": ["melt and quench on the learned potential PET-MAD-S 1.6 (with VASP's single points, to correct its pressure), 5 runs (100 to 103 atoms): 6,026 to 8,691 s each on 4 vCPUs (AMD EPYC).", "r²SCAN+rVV10 relaxation in VASP, 6 runs (100 to 103 atoms): 343 to 873 s each on 16 vCPUs (AMD EPYC, Intel Xeon).", "r²SCAN response to a field in VASP, 4 runs (100 to 103 atoms): 1,775 to 2,508 s each on 16 vCPUs (AMD EPYC).", "r²SCAN+rVV10 force constants in VASP, 4 runs (100 to 103 atoms): 590 to 774 s each on 16 vCPUs (AMD EPYC, Intel Xeon).", "r²SCAN+rVV10 elastic constants in VASP, 5 runs (100 to 103 atoms): 808 to 1,529 s each on 16 vCPUs (AMD EPYC, Intel Xeon).", "HSE06 levels in VASP, 4 runs (100 to 103 atoms): 258 to 341 s each on 16 vCPUs (AMD EPYC).", "r²SCAN optical spectrum in VASP, 4 runs (100 to 103 atoms): 468 to 917 s each on 16 vCPUs (AMD EPYC, Intel Xeon).", "r²SCAN+rVV10 elastic constants in VASP, with no result: 798 s on 16 vCPUs (Intel Xeon).", "melt and quench on the learned potential PET-MAD-S 1.6 (103 atoms): 8,009 s on 4 vCPUs (AMD EPYC)."]}